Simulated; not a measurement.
{"material": "amorphous SiO₂/largely crystalline HfO₂ with an oxide layer of 75% Gd and 25% Sr", "family": "dipole layers between amorphous silica and largely crystalline hafnia", "design": {"dopant": "Sr", "codopant": "Gd", "share": 75}, "added_cations_1e14_per_cm2": {"Gd": 5.44, "Sr": 1.81}, "method": "Learned potentials made this structure. NEP89 quenched the two films, and PET-MAD relaxed them, and then, with every mass set to 25 u, melted the middle of the stack at 5000 K, held it at 3200 K for 4.5 ps, cooled it to 1400 K in 9 ps and then to 100 K, and relaxed it. r²SCAN in VASP at 420 eV (PAW, Γ point, dipole correction) then relaxed it for up to 12 steps, towards 0.12 eV/Å. Atoms tagged 0 stayed where the potentials put them, and those tagged 2 moved as one body. A threshold shift is the vacuum step of a blank, which is the same stack with a layer of HfO₂, less this stack's. The learned potential is poor for open 4f shells, so it melted Y in place of Gd, and only the DFT relaxation tells the two apart. There Gd is trivalent, with its 4f electrons held in the core, so their levels are left out of the gap. Our DFT code has no PAW file of Eu, Gd or Yb with 4f in the core, so VASP calculated these cells. The undoped ones are our DFT code's.", "check_against_measurements": "This method missed its check: for six elements, differences between mean shifts were 0.32 V off, where 0.25 was allowed and predicting no change gives 0.44. That supports a large change's direction, and not its size. The other quantities are unchecked. Measured with Gd alone, in other stacks: about −0.35 V from a cap of unknown dose, though +0.11 V without the gate's silicon overlayer (Caraveo-Frescas et al., Applied Physics Letters, 2012). Measured with Sr alone, in other stacks: the most negative of five caps of unknown dose (Kirsch et al., Applied Physics Letters, 2008), whose shifts were 0.25 to 0.6 V in size (Sivasubramani et al., VLSI Symposium 2007).", "limits": "There is no silicon channel, gate metal or fixed charge, and the layer was put at the interface by hand. The potentials have no explicit long-range electrostatics. PET-MAD's energies favour large dipoles more than r²SCAN's do, so it probably exaggerates differences between layers. The slab's free faces can set its gap. The melt's height is fixed by an assumed volume for each oxide, which the added thickness mostly repeats.", "note": "This is one small glass. Its step scatters from glass to glass by 0.6 to 1.2 V, depending on the layer, so only the mean of many is a prediction. A state's shares are of its weight inside VASP's PAW spheres, and another division would give other shares.", "zero_of_the_shifts": "The blank only adds HfO₂ to HfO₂, which should shift nothing, yet its vacuum step lies 0.26 ± 0.05 V from that of the stack with no layer, for an unknown cause. So the zero of these shifts is unsure by about that much, and those from the blank were mostly more negative than the measured ones.", "threshold_shift_of_all_cells_V": {"mean": -0.618, "standard_error": 0.074, "cells": 128, "mean_from_the_stack_with_no_layer": -0.353}, "r2SCAN": {"vacuum_step_hafnia_less_silica_eV": -1.62, "slab_gap_eV": 4.008, "highest_filled_state_shares": {"O": 0.91, "Si": 0.0, "Hf": 0.09, "Gd": 0.01, "Sr": 0.0}, "lowest_empty_state_shares": {"O": 0.14, "Si": 0.0, "Hf": 0.86, "Gd": 0.0, "Sr": 0.0}, "threshold_shift_V": 0.324, "largest_force_left_eV_per_angstrom": 0.108, "dopants": {"Gd": {"effective_coordination_number": 5.8, "oxygen_bond_angstrom": 2.335, "share_of_its_oxygens_on_Si": 0.55, "share_of_its_oxygens_on_Hf": 0.59}, "Sr": {"effective_coordination_number": 5.57, "oxygen_bond_angstrom": 2.566, "share_of_its_oxygens_on_Si": 0.36, "share_of_its_oxygens_on_Hf": 0.64}}, "Si_O_Si_bridges": 41, "oxygens_on_one_Si": 14, "O_O_bonds": 0}, "structure_from_the_learned_potentials": {"cell_angstrom": [10.5, 10.5, 29.0], "elements": "O O Si O O O O Si O O O Si O O O Si O Si Si O O O O O O O Si O Si Si O O O Si O O Si O Si O Si O O O O Si O O Si O Si O O O O Si O O Si O O Si Si O O Si Si O Si Si O O O O Hf O O O O O O O O O Hf Hf O Hf Hf O O Hf O Hf O O O Hf O Hf Hf O O O O O O Hf Hf O O O Hf Hf O O Hf O Hf O O Hf O O O Hf O O O O Hf Hf O Hf O O O Hf O O O O Hf Hf Gd O Gd O Gd Gd Sr Gd O O O O O O Sr O Gd O O", "tags": "1000100110000110010010110010011010101111100110011111001110000100111100112212111222122212111221121121212122212211121212112222122111122211211121211111111111111111111", "positions_angstrom": [[6.326, 9.058, 9.859], [10.329, 9.98, 5.45], [3.38, 1.358, 6.153], [6.757, 5.049, 8.347], [0.969, 9.801, 9.889], [6.169, 8.656, 5.65], [4.841, 9.188, 7.832], [6.015, 7.736, 13.732], [3.82, 4.259, 12.613], [3.032, 5.545, 5.225], [8.821, 7.913, 5.526], [7.364, 7.682, 6.193], [7.902, 3.769, 6.378], [8.341, 7.495, 10.371], [1.223, 3.14, 11.51], [0.332, 0.782, 6.268], [10.494, 8.426, 7.558], [4.191, 2.037, 9.134], [10.331, 9.633, 8.647], [9.469, 2.91, 8.374], [6.338, 3.945, 13.346], [4.723, 3.605, 8.974], [5.827, 5.044, 10.949], [5.364, 0.919, 9.38], [10.488, 4.592, 6.67], [1.016, 7.548, 5.259], [8.823, 2.835, 9.884], [3.54, 8.05, 5.887], [9.413, 3.357, 6.813], [5.294, 4.875, 12.499], [9.442, 4.146, 10.638], [0.295, 0.471, 7.872], [9.241, 1.495, 10.629], [10.304, 8.426, 5.928], [6.838, 8.194, 12.403], [1.853, 0.997, 5.833], [2.355, 0.028, 10.52], [5.247, 6.328, 13.275], [5.789, 2.949, 14.518], [9.84, 2.745, 16.014], [0.553, 4.383, 10.765], [9.912, 2.078, 5.946], [6.963, 6.157, 5.89], [9.928, 4.294, 13.947], [1.065, 4.773, 9.247], [3.625, 4.202, 5.991], [1.872, 6.428, 7.39], [0.656, 5.639, 11.868], [7.696, 8.477, 9.246], [3.632, 9.572, 10.143], [6.141, 4.207, 9.593], [3.017, 1.584, 10.217], [3.558, 1.579, 7.76], [3.666, 2.724, 5.301], [7.202, 3.028, 9.883], [5.02, 9.823, 9.308], [1.999, 4.604, 15.782], [4.324, 0.111, 5.686], [2.386, 6.914, 5.907], [5.187, 4.408, 6.358], [7.48, 7.823, 7.793], [8.345, 7.828, 11.955], [4.714, 9.126, 6.231], [2.556, 3.998, 7.214], [9.309, 9.023, 12.528], [10.233, 5.741, 13.192], [9.959, 2.697, 14.392], [4.98, 1.7, 13.869], [6.7, 4.818, 6.736], [1.29, 4.928, 7.626], [1.937, 0.273, 12.06], [8.813, 9.656, 9.147], [6.406, 5.695, 23.711], [1.156, 8.449, 21.95], [3.189, 3.411, 16.778], [1.148, 5.721, 21.759], [2.519, 9.65, 15.99], [6.412, 10.484, 19.974], [10.003, 4.441, 20.185], [4.66, 8.451, 21.939], [4.658, 0.476, 21.754], [6.406, 0.445, 23.706], [8.303, 4.843, 17.767], [2.903, 5.696, 23.705], [9.908, 9.569, 22.248], [8.154, 1.732, 23.343], [2.644, 4.554, 20.162], [8.155, 6.981, 23.341], [1.111, 3.225, 19.472], [4.138, 7.409, 16.866], [0.31, 6.635, 14.432], [4.656, 1.734, 23.337], [4.654, 3.199, 21.948], [4.785, 5.801, 19.561], [4.437, 4.719, 17.987], [9.906, 8.134, 23.775], [7.134, 7.544, 14.892], [8.313, 0.592, 19.528], [6.404, 8.136, 23.762], [3.013, 8.574, 17.848], [4.656, 6.986, 23.332], [6.982, 2.561, 15.579], [6.404, 2.886, 23.772], [10.195, 1.746, 19.656], [1.152, 3.196, 21.947], [9.903, 5.692, 23.711], [8.162, 8.446, 21.95], [1.213, 0.35, 19.703], [9.901, 4.316, 22.241], [9.902, 2.884, 23.768], [9.304, 7.357, 16.741], [3.196, 7.083, 19.535], [9.987, 8.486, 18.224], [2.902, 4.317, 22.241], [9.921, 9.695, 20.105], [2.909, 8.135, 23.762], [4.516, 0.695, 19.454], [9.909, 0.443, 23.72], [1.294, 0.745, 16.148], [6.458, 4.403, 20.052], [2.903, 2.885, 23.768], [2.909, 9.568, 22.237], [8.161, 0.47, 21.763], [4.657, 5.721, 21.755], [1.251, 7.476, 17.972], [1.154, 1.732, 23.34], [2.91, 0.444, 23.704], [2.993, 1.733, 15.546], [1.597, 2.213, 17.643], [4.544, 9.948, 17.86], [8.181, 5.612, 19.566], [6.406, 4.317, 22.242], [8.152, 3.192, 21.948], [1.153, 6.983, 23.339], [1.052, 4.815, 18.201], [7.797, 1.821, 18.034], [8.153, 5.72, 21.759], [1.332, 6.203, 19.631], [2.599, 1.802, 19.944], [6.799, 10.298, 15.733], [1.151, 0.474, 21.759], [4.742, 2.123, 18.121], [6.412, 9.568, 22.237], [8.238, 0.997, 16.166], [2.76, 2.372, 12.849], [9.944, 10.323, 15.581], [10.316, 5.108, 16.414], [8.47, 9.858, 17.922], [9.208, 8.296, 14.803], [10.138, 0.611, 12.268], [6.475, 8.252, 17.191], [4.592, 0.028, 15.381], [2.933, 9.725, 19.967], [6.505, 6.822, 19.196], [0.934, 10.03, 17.904], [4.795, 8.672, 14.199], [9.781, 6.992, 19.576], [4.859, 3.791, 15.598], [3.17, 6.532, 14.806], [8.849, 1.692, 13.809], [6.396, 3.524, 17.578], [8.834, 6.505, 12.8], [0.856, 1.89, 14.046]]}, "structure_after_r2SCAN": {"cell_angstrom": [10.5, 10.5, 29.0], "elements": "O O Si O O O O Si O O O Si O O O Si O Si Si O O O O O O O Si O Si Si O O O Si O O Si O Si O Si O O O O Si O O Si O Si O O O O Si O O Si O O Si Si O O Si Si O Si Si O O O O Hf O O O O O O O O O Hf Hf O Hf Hf O O Hf O Hf O O O Hf O Hf Hf O O O O O O Hf Hf O O O Hf Hf O O Hf O Hf O O Hf O O O Hf O O O O Hf Hf O Hf O O O Hf O O O O Hf Hf Gd O Gd O Gd Gd Sr Gd O O O O O O Sr O Gd O O", "tags": "1000100110000110010010110010011010101111100110011111001110000100111100112212111222122212111221121121212122212211121212112222122111122211211121211111111111111111111", "positions_angstrom": [[6.327, 9.062, 9.871], [10.329, 9.98, 5.45], [3.38, 1.358, 6.153], [6.757, 5.049, 8.347], [0.964, 9.793, 9.888], [6.169, 8.656, 5.65], [4.841, 9.188, 7.832], [5.849, 7.588, 13.632], [3.788, 4.137, 12.381], [3.032, 5.545, 5.225], [8.821, 7.913, 5.526], [7.364, 7.682, 6.193], [7.902, 3.769, 6.378], [8.246, 7.371, 10.282], [1.134, 3.047, 11.45], [0.332, 0.782, 6.268], [10.494, 8.426, 7.558], [4.182, 2.036, 9.139], [10.331, 9.633, 8.647], [9.469, 2.91, 8.374], [6.296, 3.892, 13.207], [4.723, 3.605, 8.974], [5.853, 5.078, 10.879], [5.355, 0.915, 9.378], [10.488, 4.592, 6.67], [1.016, 7.548, 5.259], [8.801, 2.812, 9.864], [3.54, 8.05, 5.887], [9.413, 3.357, 6.813], [5.227, 4.809, 12.362], [9.407, 4.129, 10.619], [0.295, 0.471, 7.872], [9.213, 1.444, 10.549], [10.304, 8.426, 5.928], [6.852, 8.121, 12.453], [1.853, 0.997, 5.833], [2.365, -0.005, 10.515], [5.046, 6.258, 13.1], [5.704, 2.819, 14.277], [9.593, 2.682, 15.852], [0.527, 4.333, 10.733], [9.912, 2.078, 5.946], [6.963, 6.157, 5.89], [9.823, 4.222, 13.823], [1.059, 4.765, 9.238], [3.625, 4.202, 5.991], [1.872, 6.428, 7.39], [0.645, 5.586, 11.841], [7.677, 8.462, 9.234], [3.636, 9.543, 10.134], [6.148, 4.194, 9.566], [3.0, 1.551, 10.207], [3.558, 1.579, 7.76], [3.666, 2.724, 5.301], [7.184, 2.998, 9.852], [5.022, 9.818, 9.309], [1.922, 4.511, 15.399], [4.324, 0.111, 5.686], [2.386, 6.914, 5.907], [5.187, 4.408, 6.358], [7.48, 7.823, 7.793], [8.293, 7.685, 11.852], [4.714, 9.126, 6.231], [2.556, 3.998, 7.214], [9.297, 8.862, 12.367], [10.13, 5.679, 13.099], [9.813, 2.623, 14.242], [4.923, 1.588, 13.578], [6.7, 4.818, 6.736], [1.29, 4.928, 7.626], [1.946, 0.194, 12.059], [8.827, 9.609, 9.184], [6.296, 5.605, 23.397], [1.046, 8.359, 21.636], [3.055, 3.375, 16.461], [1.038, 5.631, 21.445], [2.458, 9.558, 15.714], [6.313, 10.329, 19.69], [9.926, 4.369, 19.872], [4.55, 8.361, 21.625], [4.548, 0.386, 21.44], [6.296, 0.355, 23.392], [8.172, 4.8, 17.503], [2.793, 5.606, 23.391], [9.798, 9.479, 21.934], [8.044, 1.642, 23.029], [2.539, 4.463, 19.872], [8.045, 6.89, 23.027], [1.011, 3.122, 19.152], [3.975, 7.305, 16.594], [0.126, 6.602, 14.341], [4.546, 1.643, 23.023], [4.544, 3.109, 21.634], [4.607, 5.681, 19.285], [4.271, 4.604, 17.714], [9.796, 8.043, 23.461], [6.829, 7.227, 14.858], [8.215, 0.517, 19.271], [6.294, 8.046, 23.448], [2.878, 8.48, 17.566], [4.546, 6.896, 23.018], [6.789, 2.28, 15.378], [6.294, 2.796, 23.458], [10.1, 1.648, 19.346], [1.042, 3.106, 21.634], [9.793, 5.602, 23.397], [8.052, 8.356, 21.636], [1.108, 0.25, 19.416], [9.791, 4.225, 21.927], [9.792, 2.794, 23.454], [9.069, 7.336, 16.551], [3.053, 6.978, 19.24], [9.889, 8.412, 17.96], [2.792, 4.227, 21.927], [9.827, 9.602, 19.817], [2.799, 8.045, 23.448], [4.417, 0.563, 19.18], [9.799, 0.353, 23.406], [1.238, 0.647, 15.876], [6.339, 4.304, 19.761], [2.793, 2.795, 23.454], [2.799, 9.478, 21.923], [8.051, 0.38, 21.449], [4.547, 5.63, 21.441], [1.11, 7.367, 17.67], [1.044, 1.642, 23.026], [2.8, 0.354, 23.39], [2.935, 1.644, 15.271], [1.487, 2.141, 17.318], [4.453, 9.82, 17.597], [8.038, 5.545, 19.291], [6.296, 4.227, 21.928], [8.042, 3.102, 21.634], [1.043, 6.892, 23.025], [1.009, 4.707, 17.888], [7.67, 1.743, 17.831], [8.043, 5.63, 21.445], [1.192, 6.092, 19.332], [2.475, 1.703, 19.625], [6.972, 10.0, 15.355], [1.041, 0.384, 21.445], [4.652, 1.978, 17.878], [6.302, 9.478, 21.923], [8.192, 0.898, 15.984], [2.699, 2.308, 12.828], [9.874, 10.281, 15.371], [10.129, 5.102, 16.192], [8.411, 9.834, 17.661], [8.76, 8.367, 14.646], [10.104, 0.472, 12.159], [6.318, 8.147, 17.048], [4.586, -0.045, 15.162], [2.819, 9.628, 19.683], [6.345, 6.706, 18.974], [0.875, 9.92, 17.625], [4.669, 8.618, 13.979], [9.655, 6.897, 19.283], [4.765, 3.652, 15.35], [2.864, 6.637, 14.486], [8.734, 1.621, 13.607], [6.259, 3.441, 17.323], [8.705, 6.336, 12.662], [0.721, 1.804, 13.985]]}, "run_times": ["melt and quench of 2 cells with the learned potential PET-MAD, 64 runs (163 atoms): 2,127 to 6,183 s each on 4 vCPUs (AMD EPYC, Intel Xeon).", "r²SCAN relaxation in VASP, 128 runs (163 atoms): 764 to 6,133 s each on 16 vCPUs (AMD EPYC, Intel Xeon).", "HSE06 single point in VASP, 4 runs (163 atoms): 1,410 to 1,821 s each on 16 vCPUs (AMD EPYC, Intel Xeon)."]}